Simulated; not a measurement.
{"formula": "NaBiCd2Cl8", "space_group": "P2/m", "property": "spin–orbit splittings at the band edges", "method": {"name": "r²SCAN with spin–orbit coupling", "program": "dft", "known_error": "In our tests on 11 semiconductors with no atom heavier than tellurium, r²SCAN's split-off energies were typically 5% under the measured ones (in Carrier and Wei, arXiv:cond-mat/0403409), while its gaps are usually too narrow, and its spin splittings have had only one test against measurement (Sakano et al., arXiv:1205.3005)."}, "notes": ["The bands, and so the gap, were made self-consistent with spin–orbit coupling, with no atom moved.", "The crystal has an inversion, which with time reversal keeps every level twofold, so no band's spins are split.", "Coordinates of k are in the reciprocal axes of the conventional cell.", "The remaining notes are on the crystal's structure and ground state.", "Without spin–orbit coupling, the gap in r²SCAN+rVV10 of a compound of Pb, Bi or Po can be far wider than the real one, as it is in PbTe and Bi₂Te₃.", "With spin–orbit coupling a gap in r²SCAN+rVV10 is usually too narrow, so it needn't be nearer the real one than the gap without."], "values": {"r²SCAN_gap_without_the_coupling_eV": 3.48, "r²SCAN_gap_with_the_coupling_eV": 2.8, "valence_top_at": "near k = (0.31, 0.5, 0.26)", "conduction_bottom_at": "zone-boundary point k = (0.5, 0, 0)", "valence_spin_splitting_meV": 0, "valence_spin_splitting_coefficient_α_eV_Å": 0, "conduction_spin_splitting_meV": 0, "conduction_spin_splitting_coefficient_α_eV_Å": 0}, "structure": {"cell": {"a": 6.056, "b": 7.97, "c": 6.414, "beta": 90.01}, "sites": [["Na", "1a", 0, 0, 0], ["Bi", "1b", 0, 0.5, 0], ["Cd", "2l", 0.5, 0.2374, 0.5], ["Cl", "2m", 0.263, 0, 0.3451], ["Cl", "2n", 0.2647, 0.5, 0.3506], ["Cl", "4o", 0.2512, 0.2534, 0.8366]], "relaxed_in": "r²SCAN+rVV10", "starting_structure": "a calculated one from the Alexandria database"}, "ground_state": {"method": "r²SCAN+rVV10", "program": "dft", "energy_above_hull_meV_per_atom": 22, "magnetic_order": "none"}, "notes_on_the_results": {"notes": ["Without the coupling, the conduction edge at the zone-boundary point k = (0.5, 0, 0) has three levels within 1.20 eV. With it, the second pair of levels there lies 1.44 eV higher than the first, and the third 2.26 eV higher. The closest fit to one threefold level has a split-off energy of 1.60 eV. That doesn't count as a value, since levels so far apart may be unrelated, and fit by chance.", "Without the coupling, the valence edge isn't a threefold level that lies clear of the other bands, so it gets no split-off energy."]}, "run_times": {"this_property": ["r²SCAN single point, 2 runs (12 atoms): 13 s (36 k-points) and 26 s (120 k-points) on 4 vCPUs (Intel Xeon).", "r²SCAN single point with band energies (12 atoms, 36 k-points, bands at 75 k-points): 23 s on 16 vCPUs (Intel Xeon).", "r²SCAN single point with band energies, 2 runs (12 atoms, 36 k-points): 17 s (bands at 25 k-points) and 28 s (bands at 45 k-points) on 4 vCPUs (Intel Xeon).", "r²SCAN+SOC single point with band energies (12 atoms, 36 k-points, with a search for the band edges over many further k-points): 16 s on 16 vCPUs (Intel Xeon).", "Together these used 16 vCPU-minutes."]}}